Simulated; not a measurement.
{"formula": "Rb6KO4", "space_group": "P6_3mc", "property": "magnetic ordering temperature, exchange couplings and magnons", "method": {"name": "r²SCAN linear response, with a classical Monte Carlo", "program": "The DFT code and UppASD 6.0.2"}, "notes": ["These values belong to the calculated collinear order, which may well not be the real one, and another order would have others.", "The spins are turned slightly, with all the electrons free to relax, and the energy is mapped on E = −Σ J e·e over pairs of unit vectors, so a positive J favours parallel spins.", "The Curie–Weiss temperature is much rougher than an ordering temperature, and can have the wrong sign where couplings compete.", "A coupling's neighbours are the number of such pairs that an atom of its first site has, on average.", "An element's sites are numbered as they come in the structure.", "The remaining notes are on the crystal's structure and ground state.", "r²SCAN+rVV10 can give a metal moments that are too large, or that the real one lacks, and can choose the wrong order."], "caution": "Some of these results are doubtful; see the notes after them.", "values": {"curie_temperature_K": 54, "mean_field_temperature_K": 83, "curie_weiss_temperature_K": 82, "model_keeps_the_order": true, "magnon_bandwidth_meV": 348, "spin_wave_stiffness_meV_Å2": 369, "exchange_stiffness_pJ_per_m": 0.57, "mean_spins_with_what_they_induce_μB": {"O1": 0.16, "O2": 0.28}, "chief_couplings": [{"pair": "O1–O2", "distance_Å": 4.18, "neighbours": 1, "J_meV": 3.7}, {"pair": "O1–O2", "distance_Å": 4.18, "neighbours": 2, "J_meV": 0.8}, {"pair": "O1–O2", "distance_Å": 4.68, "neighbours": 2, "J_meV": 1.0}, {"pair": "O1–O2", "distance_Å": 4.68, "neighbours": 2, "J_meV": 0.4}, {"pair": "O1–O2", "distance_Å": 4.68, "neighbours": 2, "J_meV": 0.0}, {"pair": "O2–O2", "distance_Å": 4.23, "neighbours": 1.33, "J_meV": 2.8}, {"pair": "O2–O2", "distance_Å": 4.23, "neighbours": 0.667, "J_meV": -0.1}, {"pair": "O2–O2", "distance_Å": 4.51, "neighbours": 1.33, "J_meV": 0.25}, {"pair": "O2–O2", "distance_Å": 4.51, "neighbours": 1.33, "J_meV": 0.14}, {"pair": "O2–O2", "distance_Å": 4.51, "neighbours": 1.33, "J_meV": 0.04}, {"pair": "O2–O2", "distance_Å": 5.1, "neighbours": 0.667, "J_meV": 18.8}, {"pair": "O2–O2", "distance_Å": 5.1, "neighbours": 1.33, "J_meV": 0.5}, {"pair": "O2–O2", "distance_Å": 6.19, "neighbours": 1.33, "J_meV": 1.9}, {"pair": "O2–O2", "distance_Å": 6.19, "neighbours": 2.67, "J_meV": 0.2}]}, "structure": {"cell": {"a": 9.338, "c": 6.84}, "sites": [["Rb", "6c", 0.1405, 0.8595, 0], ["Rb", "6c", 0.4642, 0.5358, 0.3331], ["K", "2b", "1/3", "2/3", 0.7217], ["O", "2b", "1/3", "2/3", 0.0878], ["O", "6c", 0.1822, 0.8178, 0.5918]], "relaxed_in": "r²SCAN+rVV10", "starting_structure": "a calculated one from the Alexandria database"}, "ground_state": {"method": "r²SCAN+rVV10", "program": "dft", "energy_above_hull_meV_per_atom": 39, "magnetic_order": "ferromagnetic", "kind_of_order_is_decided_in_this_method": false}, "notes_on_the_results": {"notes": ["No d or f shell in it has a moment of over 0.25 μB, so the model takes the atoms with the largest moments for its spins. Such moments needn't act as rigid spins, so its temperatures may be far off.", "An oxide or a halide without a gap is often a false metal, whose couplings can be far from the real crystal's.", "In this calculation it is a metal.", "All of one atom's couplings add up to: O1 +10.8, O2 +23.1 meV. The model fades them out between 12 and 24 Å, and each sum is of the faded ones, though the chief couplings are given whole. Pairs that the crystal's symmetry relates have different couplings in this order, which no Heisenberg model on a rigid lattice would give. One cause may be that the order strains the cell, so that the pairs' lengths differ from those listed by up to 0.07 Å. The couplings are therefore averaged for all but the magnons, and then add up to: O1 +10.8, O2 +23.1 meV.", "In the model this order is stable against every small turn, so no spiral, canting or other order lies lower.", "Moments this small change their size as they turn, which the model leaves out, so the temperatures may be wrong by a factor of two or more.", "The magnons are from linear spin-wave theory without anisotropy. Their stiffness is the geometric mean of three principal values that run from 220 to 830 meV Å². The higher magnons would be broadened by the electrons' spin flips. The model holds these small moments at a fixed size, so its magnons may be far off.", "The response is on a k-mesh of 216 points, with a smearing of 0.1 eV.", "A metal's distant couplings converge slowly. In our test on 142 metals of up to 16 atoms, by the force theorem, a k-mesh 1.5 times as fine, with the couplings faded out by 36 Å, changed the mean-field temperature by a median 1%. It changed those stiffnesses and magnon speeds that we would give as values by a median 3%, and one in ten by over 14%, and it reversed the order's stability against small turns in 9 of the metals.", "The remaining notes are on the crystal's structure and ground state.", "The magnetic order is undecided, since no other order was obtained on this structure.", "A distortion to a lower symmetry strains the crystal by up to 0.8% and shifts atoms by up to 0.09 Å, which is averaged out in the structure that is given.", "The ground state's Fermi level lies about 0.2 eV below a gap of about 2.0 eV, with 2 holes between them for every 22 atoms. The crystal's carriers and moments are those of holes in its anions' p bands. A functional without exact exchange spreads such holes too far, and so can a hybrid on the same symmetric structure. A real crystal would probably trap them, on single anions or in bonds between two, and not be a magnetic metal."]}, "run_times": {"this_property": ["r²SCAN single point (22 atoms, 36 k-points, spin-polarised, light settings): 19 s on 16 vCPUs (Intel Xeon).", "r²SCAN single point with exchange couplings (22 atoms, 216 k-points, spin-polarised): 13 min on 16 vCPUs (Intel Xeon).", "UppASD, classical Heisenberg Monte Carlo temperature scan with the model's ground state and spin waves (8 spins and 3,518 couplings per cell, supercells of some thousands of spins): 3.2 min on 2 vCPUs (AMD EPYC).", "Together these used 3.5 vCPU-hours."]}}